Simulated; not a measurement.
{"formula": "C4H2KN5O6", "space_group": "P2_1/c", "property": "band gap", "method": {"name": "HSE06, without phonons or spin–orbit coupling, but for the values that name the coupling", "program": "dft", "known_error": "In our tests on 150 semiconductors to which it gave 1 to 4 eV, HSE06 missed the measured gap by 0.3 eV on average, and was up to about 1 eV too narrow in ionic ones."}, "notes": ["HSE06's band edges were sought on its k-mesh, at points where the ground state's bands lie at or near their edges, and where its own levels pointed to a narrower gap. So a place that symmetry doesn't fix is usually taken from those bands, and is only rough.", "Coordinates of k are in the reciprocal axes of the conventional cell."], "values": {"band_gap_eV": 2.86, "gap_type": "indirect, but nearly direct", "valence_top_at": "near k = (0.22, 0, 0.33)", "conduction_bottom_at": "Γ", "least_direct_gap_eV": 2.88, "least_direct_gap_at": "Γ", "band_gap_with_spin_orbit_eV": 2.86}, "structure": {"cell": {"a": 7.799, "b": 7.685, "c": 13.489, "beta": 96.31}, "sites": [["K", "4e", 0.2165, 0.0663, 0.0848], ["C", "4e", 0.0736, 0.5493, 0.1428], ["C", "4e", 0.2574, 0.5721, 0.1655], ["C", "4e", 0.3563, 0.5754, 0.2602], ["C", "4e", 0.3819, 0.5993, 0.1011], ["O", "4e", 0.0615, 0.7357, 0.5297], ["O", "4e", 0.0913, 0.2114, 0.7178], ["O", "4e", 0.1501, 0.5258, 0.364], ["O", "4e", 0.161, 0.5879, 0.8013], ["O", "4e", 0.1807, 0.1406, 0.4468], ["O", "4e", 0.4062, 0.5987, 0.4296], ["N", "4e", 0.0055, 0.589, 0.8123], ["N", "4e", 0.02, 0.1543, 0.4247], ["N", "4e", 0.3004, 0.566, 0.3568], ["N", "4e", 0.4646, 0.1119, 0.3424], ["N", "4e", 0.4761, 0.0977, 0.2455], ["H", "4e", 0.3694, 0.6123, 0.0212], ["H", "4e", 0.3439, 0.1178, 0.3666]], "relaxed_in": "r²SCAN+rVV10", "starting_structure": "a measured one from the Crystallography Open Database"}, "ground_state": {"method": "r²SCAN+rVV10", "program": "dft", "energy_above_hull_meV_per_atom": 688, "band_gap_eV": 2.05, "magnetic_order": "none"}, "notes_on_the_results": {"notes": ["At their nearest, the two edges' k-points lie 0.25 Å⁻¹ apart.", "Spin–orbit coupling doesn't change the gap in r²SCAN on this structure, and so is taken not to change HSE06's."]}, "run_times": {"this_property": ["HSE06 single point with band energies (72 atoms, 12 k-points, bands at 7 k-points): 41 s on 32 vCPUs (AMD EPYC).", "r²SCAN single point, 2 runs (72 atoms): 6 s (12 k-points) and 22 s (60 k-points) on 16 vCPUs (AMD EPYC).", "r²SCAN single point with band energies, 2 runs (72 atoms, 12 k-points): 15 s (bands at 17 k-points) and 28 s (bands at 43 k-points) on 16 vCPUs (AMD EPYC).", "r²SCAN+SOC single point with band energies (72 atoms, 12 k-points, with a search for the band edges over many further k-points): 35 s on 16 vCPUs (AMD EPYC).", "Together these used 50 vCPU-minutes.", "Of these, the runs added for a study of the band edges with spin–orbit coupling (methods run: r²SCAN, r²SCAN+SOC) used 28 vCPU-minutes.", "A calculation may also rest on runs that weren't added for it."]}}